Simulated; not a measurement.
{"formula": "K3PbMn2Cl9", "space_group": "P-3m1", "property": "band gap", "method": {"name": "HSE06, without phonons or spin–orbit coupling, but for the values that name the coupling", "program": "dft", "known_error": "In our tests on 44 magnetic insulators of 3d metals, HSE06 missed the measured gap, mostly an edge of absorption, by 0.7 eV on average, and was usually too wide."}, "notes": ["HSE06's band edges were sought on its k-mesh, at points where the ground state's bands lie at or near their edges, and where its own levels pointed to a narrower gap. So a place that symmetry doesn't fix is usually taken from those bands, and is only rough.", "Excitations within a partly filled d shell can absorb light far below this gap.", "That is with the moments along c, and is only an estimate, since a magnet's band edges may be other states in the two methods.", "Coordinates of k are in the reciprocal axes of the conventional cell.", "The remaining notes are on the crystal's structure and ground state.", "r²SCAN+U+rVV10 can choose the wrong magnetic order, or give one to a crystal that really has none."], "values": {"band_gap_eV": 4.57, "gap_type": "indirect", "valence_top_at": "K", "conduction_bottom_at": "near k = (0.37, 0, 0.19)", "least_direct_gap_eV": 4.65, "least_direct_gap_at": "H", "band_gap_with_spin_orbit_eV": 3.93, "sizes_of_the_largest_moments_within_atomic_spheres_μB": {"Mn": 4.43}}, "structure": {"cell": {"a": 7.199, "c": 9.434}, "sites": [["K", "1a", 0, 0, 0], ["K", "2d", "1/3", "2/3", 0.2731], ["Pb", "1b", 0, 0, 0.5], ["Mn", "2d", "1/3", "2/3", 0.8437], ["Cl", "3e", 0.5, 0, 0], ["Cl", "6i", 0.1698, 0.8302, 0.6962]], "relaxed_in": "r²SCAN+U+rVV10 (U = 1.7 eV on Mn)", "starting_structure": "a calculated one from the Alexandria database"}, "ground_state": {"method": "r²SCAN+U+rVV10", "program": "dft", "energy_above_hull_meV_per_atom": 69, "band_gap_eV": 3.93, "band_gap_with_spin_orbit_eV": 3.29, "magnetic_order": "antiferromagnetic"}, "notes_on_the_results": {"notes": ["The gap with spin–orbit coupling is HSE06's, less the 0.64 eV that the coupling takes from the gap in r²SCAN+U+rVV10 on this structure."]}, "run_times": {"this_property": ["HSE06 single point with band energies (15 atoms, 18 k-points, bands at 3 k-points, spin-polarised): 85 s on 16 vCPUs (Intel Xeon)."]}}